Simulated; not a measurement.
{"property": "migration barrier of a dopant or an impurity", "host": "HfO2", "host_structure": "polar orthorhombic", "guest": "Mn", "defect": "interstitial Mn", "charge": 0, "unpaired_electrons": 1, "choice_of_charge": "A rough first look in r²SCAN tried the charges +3, +2, +1 and 0. This one was taken as the lowest of those over part of the gap. It needn't be the stable one at a given Fermi level.", "definition": "The highest point of the lowest path that was found on which the guest can travel without end in at least one direction, counted from the defect's lowest form (a form is a relaxed local minimum), at a fixed charge and spin. As for diffusion in equilibrium, the path needn't pass through that form, though a guest that starts there has to get out of it first. The guest may take a host atom's site while that atom stays beside it (within 3.3 Å for the lowest form, unless the path has a lower one, and about 4.7 Å on the way, or 0.3 Å more in the larger cell). It leaves out the energy to form the defect, and any trapping at others.", "method": "Plane-wave PAW DFT in our DFT code, on the host's r²SCAN lattice, with the supercell fixed and all atoms free. Forms were relaxed from many starts and joined by climbing-image elastic bands, in r²SCAN at 420 eV, in 96 sites with one mean-value k-point. The search then went on from its low forms and hops in 288 sites with the Γ point. In all it took 201 relaxations and 114 bands in r²SCAN. r²SCAN's barrier is from single points on the deciding structures, at 520 eV with one mean-value k-point. HSE06's adds to each of those the change from r²SCAN to HSE06 in the 96-site cell, where both relaxed the forms and the bands. HSE06 had no search of its own. The number of unpaired electrons was held, and a path on which it changes could be lower. There is no zero-point, thermal, spin–orbit or added dispersion term.", "known_errors": "Against measured barriers of interstitials, r²SCAN missed 13 in covalent semiconductors, mostly silicon, by 0.11 eV on average (at worst 0.75 too low); 5 of H, Li and He in TiO₂, SnO₂ and In₂O₃ by 0.42 eV on average (at worst 1.15 too low); and 10 loosely measured ones, most in nitrides, by 0.43 eV on average (at worst 1.15 too low). HSE06 did about as well. None was of a halogen or in HfO₂, ZrO₂ or Al₂O₃, and a measured barrier can include trapping or be along a harder direction. The search can miss a lower form or path. A second one, with other random starts and twice the effort, moved 3 of 97 barriers by over 0.1 eV. VASP, on the same structures, came within 0.02 eV of 18 r²SCAN barriers of closed-shell defects in hosts with a gap, on average, and 0.11 at worst.", "doubts": ["Some of these results are doubtful; see the notes after them."], "migration_barrier_eV": {"r2SCAN": 2.19, "HSE06": 2.28}, "r2SCAN_barrier_is_for_travel": "along [0 0 1]", "directions": {"about": "These are r²SCAN's as relaxed, and those by extent count from form A. Directions and planes are in the conventional cell, and stand for their equivalents, which together may span more dimensions than one path does. All but the lowest had a lighter search, and so are upper bounds.", "r2SCAN_barriers_by_extent_of_travel_eV": {"along [0 0 1]": 2.19, "within the (0 1 0) plane": 2.46}}, "path": {"about": "Structures and energies here are r²SCAN's as relaxed, before the final single points, and energies count from form A. A letter stands for all of a form's copies by symmetry, and a hop may be taken either way. Up to five of the lowest forms are listed, with those on the path. Other atoms than those named may lie well off their sites.", "forms": {"A": {"r2SCAN_energy_eV": 0.0, "is": "Mn between the sites. Nearest to the guest are 5 O at 1.90 to 2.13 Å."}, "B": {"r2SCAN_energy_eV": 0.08, "is": "Mn between the sites. Nearest to the guest are 5 O at 1.96 to 2.07 Å and 1 Hf at 2.40 Å."}, "C": {"r2SCAN_energy_eV": 0.89, "is": "Mn between the sites. Nearest to the guest are 5 O at 1.93 to 2.06 Å and 1 Hf at 2.37 Å."}, "D": {"r2SCAN_energy_eV": 1.32, "is": "Mn between the sites. Nearest to the guest are 4 O at 1.86 to 2.05 Å and 1 Hf at 2.23 Å."}, "E": {"r2SCAN_energy_eV": 1.41, "is": "Mn between the sites. Nearest to the guest are 5 O at 2.00 to 2.11 Å and 1 Hf at 2.29 Å."}}, "hops": [{"hop": 1, "between": ["A", "A"], "largest_moves": "Mn by 2.9 Å", "r2SCAN_energies_along_it_eV": [0.0, 0.18, 1.02, 1.7, 2.19, 1.76, 0.6, 0.0], "is_the_highest": true, "its_moments_or_occupations_change_on_the_way": true}], "a_sequence_of_hops_that_repeats": [1], "at_the_highest_saddle": "Nearest to the guest are 3 O at 1.87 to 2.08 Å and 2 Hf at 2.32 Å."}, "other_spins_with_energies_over_this_lowest_form": [{"unpaired_electrons": 3, "lowest_form_eV": {"r2SCAN": 0.1, "HSE06": 0.0}, "top_of_its_path_eV": {"r2SCAN": 1.61, "HSE06": 1.47}}], "r2SCAN_as_relaxed_by_sites_in_the_supercell_eV": {"96": 2.18, "288": 2.19, "96, for the larger cell's form and saddle": 2.18}, "structures": {"about": "The cells are the host's r²SCAN ones. The atoms are those within 4.5 Å of the guest, in Å from it, as r²SCAN relaxed them. The saddle needn't lie beside the lowest form.", "space_group": "Pca2_1 (29)", "conventional_cell_ang": [[5.246, 0.0, 0.0], [0.0, 5.03, 0.0], [0.0, 0.0, 5.059]], "supercell_ang": [[10.493, 0.0, 10.118], [10.493, 0.0, -10.118], [0.0, 15.091, -10.118]], "lowest_form": ["Mn 0.00 0.00 0.00", "O 1.33 0.82 -1.08", "O -0.88 -1.37 1.09", "O -0.08 1.26 1.52", "O -0.62 -1.24 -1.42", "O -1.37 1.36 -0.89", "Hf -2.42 -0.37 -0.16", "Hf 0.83 -0.47 2.37", "Hf 0.41 2.52 -0.22", "Hf 0.44 -2.68 -0.12", "Hf 0.77 -0.36 -2.81", "Hf 2.93 -0.38 -0.11", "O 1.97 -1.70 -1.47", "O 1.95 -1.97 1.19", "O 2.55 0.59 1.70", "O -2.79 0.63 1.65", "O -0.15 1.32 -3.46", "Hf -1.87 2.32 2.34", "O 1.80 3.31 1.10", "O -0.63 -1.37 3.63", "O -0.83 3.71 1.08", "O -1.33 -3.68 -0.89", "O -3.32 -1.77 -1.46", "Hf -1.89 2.32 -2.72", "O -3.52 -1.74 1.11", "O -0.12 -3.72 1.67", "Hf -1.89 -2.73 2.38", "O -0.68 3.76 -1.48", "O 1.99 3.37 -1.45", "O 3.89 1.31 -0.86", "O -4.04 0.65 -0.94", "Hf -1.87 -2.72 -2.69", "O -0.83 -1.35 -3.97", "O 2.50 0.63 -3.48", "O 1.30 0.63 4.18", "O -2.77 0.62 -3.42"], "highest_saddle": ["Mn 0.00 0.00 0.00", "O -0.42 1.80 -0.33", "O 0.85 -1.58 0.69", "O -1.93 -0.57 0.53", "Hf 1.81 0.32 1.42", "Hf -1.66 0.51 -1.54", "O -0.60 -1.28 -1.96", "O 0.17 1.43 2.38", "Hf -1.09 -2.32 1.22", "O 1.99 -0.56 -2.00", "Hf 1.20 -2.33 -1.34", "O 0.09 1.43 -2.68", "O 2.55 1.79 -0.03", "Hf 1.15 2.78 -1.33", "Hf -1.16 2.86 1.23", "O -2.86 1.70 -0.14", "O -0.57 -1.29 3.03", "O 3.37 -0.62 0.47", "O -0.06 -3.70 -0.10", "O 0.65 3.81 0.49", "O 2.10 -0.60 3.24", "O -2.50 1.79 2.42", "O -3.30 -0.58 -2.14", "Hf -1.44 0.42 3.68", "Hf -3.77 0.41 1.19", "Hf 3.78 0.43 -1.34", "O 2.72 1.79 -2.60", "Hf 1.49 0.44 -3.87", "O 2.61 -3.29 -0.10", "O 2.84 1.80 2.54", "O -2.69 -3.25 -0.08", "O -2.61 1.93 -2.71", "O -3.20 -0.56 3.02", "O -0.56 3.84 -2.17", "O 0.10 -3.70 2.47", "O 0.11 -3.64 -2.62"]}, "notes_on_the_results": {"doubts": ["If the spin changes on the way, to 3 unpaired electrons, the barrier in r²SCAN could be as low as 1.61 eV. The crossing between the spins wasn't calculated.", "If the spin changes on the way, to 3 unpaired electrons, the barrier in HSE06 could be as low as 1.47 eV. The crossing between the spins wasn't calculated."]}, "warnings_in_any_run_including_those_set_aside": {"cutoff_below_recommended": "The cutoff of 420 eV is below the recommended 500 eV.", "changed_orbitals": "An atom's p, d or f electrons moved to other orbitals or atoms between two SCF runs.", "changed_spin": "The magnetic moment of an atom or the cell changed by 0.5 Bohr magnetons between two SCF runs.", "neb_electronic_states": "The barrier may be based on energies from two different electronic states.", "barrier_in_doubt": "The path is highest at an end point, so it has no barrier, to the accuracy of force_tolerance.", "neb_end_point": "The last end point is at least 1.354 eV higher than another geometry on the same side of the energy maximum, so the barrier from this end point is underestimated."}, "run_times": ["a first look at one charge, with several r²SCAN relaxations side by side, in our DFT code (97 atoms): 2,152 s on 16 vCPUs (AMD EPYC).", "a stretch of the search, which is many r²SCAN relaxations and elastic bands, in our DFT code, 12 runs (97 atoms): 4,866 to 8,254 s each on 16 vCPUs (AMD EPYC).", "r²SCAN single point, in our DFT code, 6 runs (97 atoms): 35 to 69 s each on 16 vCPUs (AMD EPYC).", "a stretch of the search, which is many r²SCAN relaxations and elastic bands, in our DFT code, 7 runs (289 atoms): 4,374 to 8,083 s each on 32 vCPUs (AMD EPYC).", "r²SCAN single point, at the higher cutoff and on the finer mesh, in our DFT code, 5 runs (289 atoms): 439 to 724 s each on 16 vCPUs (AMD EPYC).", "relaxations in r²SCAN and then in HSE06, in our DFT code, 3 runs (97 atoms): 511 to 534 s each on 16 vCPUs (AMD EPYC).", "elastic bands in r²SCAN and then in HSE06, with their ends' relaxations, in our DFT code, 2 runs (97 atoms): 2,540 to 3,313 s each on 16 vCPUs (AMD EPYC).", "elastic bands in r²SCAN and then in HSE06, with their ends' relaxations, in our DFT code, 2 runs (97 atoms): 2,408 to 3,790 s each on 32 vCPUs (AMD EPYC).", "HSE06 single point, in our DFT code, 2 runs (97 atoms): 261 to 377 s each on 16 vCPUs (AMD EPYC)."]}